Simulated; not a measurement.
{"series": "Exchange of hydroxide, oxide or water for C₄H₆O₆, to give M(VI) with 1 × L-tartrate, at a net charge of 0", "what_changes": "the element M", "about": "These values are gathered from the members' own records, and the series may have further members that aren't given here. A pair of members is compared in the methods that have both. The methods disagree on it if two put it in opposite orders, each by more than any stated margin, and it's otherwise too close to tell if one is within that margin. Signs are counted likewise. A percentage is null where the mean size is within the margin. Agreement between methods doesn't show that they're right.", "quantities": [{"quantity": "log₁₀ K of exchange, with 12 outer waters", "methods_and_checks": ["Single points in def2-TZVPD and SMD water, with any CCSD(T) in a local approximation (DLPNO) and near its basis limit, on B3LYP-D4's structures and vibrations of the lowest forms that a learned potential proposed, at 25 °C. Any CCSD(T) has ωB97M-V's outer waters. All methods share their arrangements, which scatter by about 6 kJ/mol a solute, so small differences between members may be chance. We found too few measured constants of this sort to check it. As a rough guide, this is the check of our binding constants. Against 553 binding constants that were measured, or follow from measured constants, ωB97M-V's values with 12 outer waters were 2.5 powers of ten off on average (50% of their mean size), with a mean error of +1.8.", {"for": ["Cr", "Mo", "W"], "about": "The local approximation can err more for a metal's oxo ions than for other species. On seven such reactions it was within 0.04 eV of canonical CCSD(T) for four, and off by 1.0, 2.2 and 2.3 powers of ten for the rest, the last being for HMnO₄'s pKa with no outer waters, which it puts at −2.0 against the canonical −4.3 (about 50% off)."}], "members": [{"member": "Cr", "note": "[CrO₂(OH)₂] + C₄H₆O₆ ⇌ [CrO₂(C₄H₅O₆)(OH)] + H₂O. Its record lists a doubt.", "ωB97M-V": 1.8, "PBE0-D3(BJ)": 1.3, "r²SCAN-D4": 2.0, "CCSD(T)": 2.9}, {"member": "Mo", "note": "[MoO₂(OH)₂(H₂O)] + C₄H₆O₆ ⇌ [MoO₂(C₄H₅O₆)(OH)(H₂O)] + H₂O.", "ωB97M-V": 7.4, "PBE0-D3(BJ)": 6.3, "r²SCAN-D4": 6.5}, {"member": "Ru", "note": "[RuO(OH)₄] + C₄H₆O₆ ⇌ [RuO₂(C₄H₄O₆)(H₂O)] + 2 H₂O. Its record lists a doubt.", "PBE0-D3(BJ)": 6.4, "r²SCAN-D4": 4.3}, {"member": "W", "note": "[WO₂(OH)₂(H₂O)₂] + C₄H₆O₆ ⇌ [WO(C₄H₄O₆)(OH)₂(H₂O)] + 2 H₂O.", "ωB97M-V": 2.8, "PBE0-D3(BJ)": 4.0, "r²SCAN-D4": 3.3}]}, {"quantity": "log₁₀ K of exchange, with no outer waters", "methods_and_checks": ["Single points in def2-TZVPD and SMD water, with any CCSD(T) in a local approximation (DLPNO) and near its basis limit, on B3LYP-D4's structures and vibrations of the lowest forms that a learned potential proposed, at 25 °C. Each species' form was chosen by ωB97M-V, allowing for outer waters, and so needn't be its lowest without them, or in another method. We found too few measured constants of this sort to check it. As a rough guide, this is the check of our binding constants. Against 553 binding constants that were measured, or follow from measured constants, ωB97M-V's values with no outer waters were 9.3 powers of ten off on average (185% of their mean size), with a mean error of +9.3.", {"for": ["Cr", "Mo", "W"], "about": "The local approximation can err more for a metal's oxo ions than for other species. On seven such reactions it was within 0.04 eV of canonical CCSD(T) for four, and off by 1.0, 2.2 and 2.3 powers of ten for the rest, the last being for HMnO₄'s pKa with no outer waters, which it puts at −2.0 against the canonical −4.3 (about 50% off)."}], "members": [{"member": "Cr", "note": "[CrO₂(OH)₂] + C₄H₆O₆ ⇌ [CrO₂(C₄H₅O₆)(OH)] + H₂O. Its record lists a doubt.", "ωB97M-V": -1.7, "PBE0-D3(BJ)": -1.6, "LC-ωPBE-D3(BJ)": -1.4, "CCSD(T)": -0.6}, {"member": "Mo", "note": "[MoO₂(OH)₂(H₂O)] + C₄H₆O₆ ⇌ [MoO₂(C₄H₅O₆)(OH)(H₂O)] + H₂O.", "ωB97M-V": 2.3, "PBE0-D3(BJ)": 1.6, "r²SCAN-D4": 2.1, "LC-ωPBE-D3(BJ)": 2.7}, {"member": "Ru", "note": "[RuO(OH)₄] + C₄H₆O₆ ⇌ [RuO₂(C₄H₄O₆)(H₂O)] + 2 H₂O. Its record lists a doubt.", "ωB97M-V": 0.8, "PBE0-D3(BJ)": 1.8, "r²SCAN-D4": 0.6, "LC-ωPBE-D3(BJ)": 3.4}, {"member": "W", "note": "[WO₂(OH)₂(H₂O)₂] + C₄H₆O₆ ⇌ [WO(C₄H₄O₆)(OH)₂(H₂O)] + 2 H₂O.", "ωB97M-V": 4.4, "PBE0-D3(BJ)": 5.0, "r²SCAN-D4": 5.0, "LC-ωPBE-D3(BJ)": 5.4}]}, {"quantity": "the product's shortest bond from the centre to that ligand, in Å", "methods_and_checks": ["B3LYP-D4 in C-PCM water, with no outer waters. Each species' form was chosen by ωB97M-V, allowing for outer waters, and so needn't be its lowest without them, or in another method."], "members": [{"member": "Cr", "note": "In [CrO₂(C₄H₅O₆)(OH)].", "B3LYP-D4": 1.745}, {"member": "Mo", "note": "In [MoO₂(C₄H₅O₆)(OH)(H₂O)].", "B3LYP-D4": 2.035}, {"member": "Ru", "note": "In [RuO₂(C₄H₄O₆)(H₂O)].", "B3LYP-D4": 1.868}, {"member": "W", "note": "In [WO(C₄H₄O₆)(OH)₂(H₂O)].", "B3LYP-D4": 1.935}]}]}